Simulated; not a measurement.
{"material": "amorphous SiO₂/largely crystalline HfO₂ with an oxide layer of 75% Be and 25% Tb", "family": "dipole layers between amorphous silica and largely crystalline hafnia", "design": {"dopant": "Be", "codopant": "Tb", "share": 25}, "added_cations_1e14_per_cm2": {"Be": 5.44, "Tb": 1.81}, "method": "Learned potentials made this structure. NEP89 quenched the two films, and PET-MAD relaxed them, and then, with every mass set to 25 u, melted the middle of the stack at 5000 K, held it at 3200 K for 4.5 ps, cooled it to 1400 K in 9 ps and then to 100 K, and relaxed it. r²SCAN in our DFT code at 500 eV (PAW, Γ point, dipole correction) then relaxed it for up to 12 steps, towards 0.12 eV/Å. Atoms tagged 0 stayed where the potentials put them, and those tagged 2 moved as one body. The undoped stacks' and crystalline oxides' values were calculated beforehand in our DFT code, with the same PAW files. A threshold shift is the vacuum step of a blank, which is the same stack with a layer of HfO₂, less this stack's. The learned potential is poor for open 4f shells, so it melted Y in place of Tb, and only the DFT relaxation tells the two apart. There Tb is trivalent, with its 4f electrons held in the core, so their levels are left out of the gap.", "check_against_measurements": "This method missed its check: for six elements, differences between mean shifts were 0.32 V off, where 0.25 was allowed and predicting no change gives 0.44. That supports a large change's direction, and not its size. The other quantities are unchecked. No measured shift was compared for Be. No measured shift was compared for Tb.", "limits": "There is no silicon channel, gate metal or fixed charge, and the layer was put at the interface by hand. The potentials have no explicit long-range electrostatics. PET-MAD's energies favour large dipoles more than r²SCAN's do, so it probably exaggerates differences between layers. The slab's free faces can set its gap. The melt's height is fixed by an assumed volume for each oxide, which the added thickness mostly repeats.", "note": "This is one small glass. Its step scatters from glass to glass by 0.6 to 1.2 V, depending on the layer, so only the mean of many is a prediction. A state's shares are as our DFT code divides it among the atoms, and another division would give other shares.", "caution": "Some of these results are doubtful; see the notes after them.", "zero_of_the_shifts": "The blank only adds HfO₂ to HfO₂, which should shift nothing, yet its vacuum step lies 0.26 ± 0.05 V from that of the stack with no layer, for an unknown cause. So the zero of these shifts is unsure by about that much, and those from the blank were mostly more negative than the measured ones. This layer's mean shift is negative from the blank and positive from the stack with no layer, so the calculation doesn't show which way it moves a threshold.", "threshold_shift_of_all_cells_V": {"mean": -0.131, "standard_error": 0.073, "cells": 128, "mean_from_the_stack_with_no_layer": 0.133}, "r2SCAN": {"vacuum_step_hafnia_less_silica_eV": -1.901, "slab_gap_eV": 3.848, "highest_filled_state_shares": {"Si": 0.01, "O": 0.95, "Hf": 0.02, "Be": 0.01, "Tb": 0.01}, "lowest_empty_state_shares": {"Si": 0.0, "O": 0.39, "Hf": 0.61, "Be": 0.0, "Tb": 0.0}, "threshold_shift_V": 0.421, "largest_force_left_eV_per_angstrom": 0.053, "dopants": {"Be": {"effective_coordination_number": 3.21, "oxygen_bond_angstrom": 1.59, "share_of_its_oxygens_on_Si": 0.47, "share_of_its_oxygens_on_Hf": 0.63}, "Tb": {"effective_coordination_number": 5.26, "oxygen_bond_angstrom": 2.309, "share_of_its_oxygens_on_Si": 0.58, "share_of_its_oxygens_on_Hf": 0.42}}, "Si_O_Si_bridges": 43, "oxygens_on_one_Si": 11, "O_O_bonds": 0}, "structure_from_the_learned_potentials": {"cell_angstrom": [10.5, 10.5, 28.0], "elements": "Si O Si O O O O O O Si O O Si O O O Si O O O Si O O O Si O O O O O Si O Si Si Si Si Si Si O O O O O Si Si O O O Si O O Si O Si Si O O Si O Si O O O O Si O O O O O Si O O Hf O O O O O O O O Hf Hf O Hf O O Hf O O O O O O O O O Hf Hf Hf Hf Hf Hf Hf O Hf O O O O O Hf Hf Hf Hf O O O Hf O O O Hf O O O Hf O O O O O Hf Hf O O O O Hf O Hf O O O Be Be Tb Tb O Be O O Be O O Be O Be O O", "tags": "00101001100001000111111100000101000011100011011011010110011001000110111021122122111211212121211222121211122111121121221122221122221212211212122111111111111111111", "positions_angstrom": [[4.132, 8.754, 5.92], [2.688, 8.373, 5.219], [9.018, 9.392, 15.32], [7.721, 10.191, 6.282], [9.626, 9.326, 11.442], [3.812, 10.216, 6.528], [1.936, 1.716, 6.039], [1.005, 0.084, 13.06], [3.326, 10.117, 10.454], [5.612, 3.394, 6.632], [0.353, 2.418, 8.129], [10.269, 0.332, 6.635], [8.254, 7.881, 8.456], [9.574, 3.109, 10.261], [8.756, 3.938, 7.891], [3.432, 5.638, 8.339], [9.342, 2.672, 8.722], [4.707, 3.793, 10.774], [1.705, 6.07, 12.739], [3.589, 5.887, 14.488], [3.365, 8.684, 11.166], [7.128, 2.945, 10.546], [8.965, 1.914, 12.374], [2.754, 2.073, 10.817], [0.407, 1.832, 6.59], [3.043, 1.366, 8.308], [9.001, 9.326, 8.439], [4.945, 4.82, 6.209], [0.233, 7.231, 5.54], [1.724, 8.414, 11.644], [9.237, 6.753, 5.979], [3.574, 7.679, 9.913], [8.638, 3.799, 6.264], [2.546, 6.866, 8.964], [3.883, 5.871, 6.784], [1.753, 7.31, 6.066], [1.028, 6.858, 11.534], [8.398, 1.612, 13.896], [5.135, 1.41, 9.801], [9.83, 2.774, 5.763], [2.514, 5.866, 5.888], [5.71, 3.415, 8.237], [8.384, 4.492, 12.426], [3.769, 2.927, 11.79], [7.04, 8.724, 6.062], [6.893, 2.101, 13.955], [8.257, 9.756, 16.769], [8.46, 1.379, 8.244], [5.717, 2.935, 9.793], [0.153, 9.473, 15.523], [4.424, 7.41, 6.808], [8.769, 7.978, 11.395], [5.634, 8.903, 5.258], [2.474, 5.016, 13.714], [8.453, 3.234, 11.464], [9.16, 6.843, 7.602], [8.917, 5.226, 5.551], [3.544, 1.069, 9.809], [8.149, 7.456, 9.973], [3.354, 1.25, 6.74], [6.888, 8.104, 7.584], [7.476, 7.801, 12.333], [7.098, 3.296, 5.967], [4.581, 2.198, 6.228], [8.854, 0.055, 7.394], [4.525, 1.789, 12.668], [9.469, 2.503, 14.75], [1.863, 7.658, 7.686], [4.457, 8.397, 12.336], [2.637, 3.757, 12.624], [5.279, 2.319, 14.054], [8.114, 7.74, 5.316], [9.12, 1.58, 22.727], [4.216, 7.922, 14.781], [7.916, 4.938, 19.137], [6.311, 1.577, 22.777], [9.121, 5.082, 22.725], [7.914, 8.635, 19.141], [1.381, 3.328, 20.966], [3.877, 8.578, 22.728], [4.65, 7.359, 16.66], [0.184, 2.974, 17.197], [1.066, 4.952, 16.744], [10.416, 10.327, 22.354], [4.779, 1.464, 15.298], [3.954, 3.569, 18.645], [3.872, 1.585, 22.723], [2.654, 5.162, 19.171], [7.749, 1.579, 21.254], [5.148, 8.415, 18.864], [3.912, 6.828, 20.768], [2.881, 10.295, 17.104], [9.127, 8.58, 22.728], [0.486, 0.281, 17.949], [7.476, 6.783, 17.356], [3.868, 5.082, 22.729], [6.31, 5.078, 22.778], [3.906, 3.335, 20.768], [6.628, 4.704, 17.331], [5.166, 6.829, 22.354], [6.377, 8.538, 17.247], [2.5, 5.08, 21.252], [9.264, 3.39, 18.644], [9.015, 6.804, 18.64], [3.71, 6.848, 18.517], [6.632, 3.329, 20.965], [10.418, 6.829, 22.35], [5.624, 9.294, 15.362], [1.527, 4.242, 14.751], [8.437, 1.536, 19.071], [10.289, 8.274, 18.124], [9.158, 3.328, 20.771], [1.803, 1.622, 17.098], [1.444, 8.808, 17.036], [7.748, 5.079, 21.254], [4.063, 10.191, 18.699], [9.16, 10.327, 20.77], [1.062, 5.079, 22.775], [6.511, 5.086, 15.423], [9.184, 10.207, 18.574], [1.061, 1.578, 22.781], [6.318, 8.58, 22.78], [6.635, 10.328, 20.962], [5.161, 3.329, 22.352], [5.081, 5.384, 18.51], [2.003, 6.801, 17.044], [6.636, 6.83, 20.967], [5.168, 10.327, 22.352], [1.385, 10.329, 20.966], [3.911, 10.326, 20.771], [9.807, 5.079, 15.684], [9.161, 6.83, 20.768], [3.026, 1.613, 19.006], [2.504, 8.58, 21.254], [2.497, 1.579, 21.255], [2.654, 3.522, 17.093], [1.654, 1.182, 15.187], [1.387, 6.831, 20.96], [9.944, 6.872, 11.84], [10.412, 3.328, 22.354], [5.773, 6.739, 13.77], [7.753, 8.579, 21.255], [1.068, 8.577, 22.777], [2.592, 8.624, 19.026], [8.617, 7.926, 14.898], [1.431, 10.129, 14.543], [0.483, 9.618, 12.04], [8.106, 6.007, 14.111], [0.879, 2.243, 13.512], [2.488, 8.89, 14.961], [5.273, 5.281, 14.407], [1.383, 6.376, 10.022], [8.572, 0.058, 14.269], [5.968, 7.678, 12.59], [10.351, 5.255, 18.4], [8.202, 3.447, 16.981], [9.366, 3.56, 15.914], [5.627, 0.032, 17.518], [5.318, 0.242, 15.973], [5.581, 3.053, 17.757], [4.934, 3.873, 13.877]]}, "structure_after_r2SCAN": {"cell_angstrom": [10.5, 10.5, 28.0], "elements": "Si O Si O O O O O O Si O O Si O O O Si O O O Si O O O Si O O O O O Si O Si Si Si Si Si Si O O O O O Si Si O O O Si O O Si O Si Si O O Si O Si O O O O Si O O O O O Si O O Hf O O O O O O O O Hf Hf O Hf O O Hf O O O O O O O O O Hf Hf Hf Hf Hf Hf Hf O Hf O O O O O Hf Hf Hf Hf O O O Hf O O O Hf O O O Hf O O O O O Hf Hf O O O O Hf O Hf O O O Be Be Tb Tb O Be O O Be O O Be O Be O O", "tags": "00101001100001000111111100000101000011100011011011010110011001000110111021122122111211212121211222121211122111121121221122221122221212211212122111111111111111111", "positions_angstrom": [[4.132, 8.754, 5.92], [2.688, 8.373, 5.219], [8.682, 9.329, 15.16], [7.721, 10.191, 6.282], [9.39, 9.304, 11.418], [3.812, 10.216, 6.528], [1.936, 1.716, 6.039], [0.776, 0.076, 12.929], [3.166, 10.206, 10.473], [5.612, 3.394, 6.632], [0.353, 2.418, 8.129], [10.269, 0.332, 6.635], [8.254, 7.881, 8.456], [9.557, 3.111, 10.261], [8.756, 3.938, 7.891], [3.432, 5.638, 8.339], [9.342, 2.672, 8.722], [4.656, 3.829, 10.758], [1.598, 6.177, 12.674], [3.366, 5.73, 14.441], [3.19, 8.761, 11.129], [7.081, 2.95, 10.499], [8.868, 1.847, 12.275], [2.693, 2.227, 10.769], [0.407, 1.832, 6.59], [3.043, 1.366, 8.308], [9.001, 9.326, 8.439], [4.945, 4.82, 6.209], [0.233, 7.231, 5.54], [1.532, 8.462, 11.514], [9.237, 6.753, 5.979], [3.51, 7.746, 9.909], [8.638, 3.799, 6.264], [2.546, 6.866, 8.964], [3.883, 5.871, 6.784], [1.753, 7.31, 6.066], [0.89, 6.885, 11.435], [8.188, 1.512, 13.743], [5.076, 1.426, 9.837], [9.83, 2.774, 5.763], [2.514, 5.866, 5.888], [5.71, 3.415, 8.237], [8.346, 4.435, 12.408], [3.707, 3.04, 11.86], [7.04, 8.724, 6.062], [6.714, 2.091, 13.682], [7.865, 9.712, 16.573], [8.46, 1.379, 8.244], [5.645, 2.951, 9.791], [-0.19, 9.49, 15.374], [4.424, 7.41, 6.808], [8.591, 7.926, 11.375], [5.634, 8.903, 5.258], [2.164, 5.016, 13.641], [8.388, 3.21, 11.41], [9.16, 6.843, 7.602], [8.917, 5.226, 5.551], [3.469, 1.158, 9.843], [8.036, 7.407, 9.937], [3.354, 1.25, 6.74], [6.888, 8.104, 7.584], [7.273, 7.716, 12.272], [7.098, 3.296, 5.967], [4.581, 2.198, 6.228], [8.854, 0.055, 7.394], [4.273, 1.647, 12.575], [9.208, 2.351, 14.684], [1.863, 7.658, 7.686], [4.23, 8.431, 12.343], [2.388, 3.763, 12.589], [5.115, 2.235, 13.852], [8.114, 7.74, 5.316], [8.643, 1.529, 22.544], [3.878, 7.882, 14.606], [7.442, 4.886, 18.954], [5.834, 1.527, 22.594], [8.644, 5.032, 22.541], [7.441, 8.579, 18.94], [0.904, 3.278, 20.782], [3.399, 8.528, 22.545], [4.252, 7.331, 16.514], [-0.238, 2.925, 17.092], [0.653, 4.892, 16.626], [9.938, 10.276, 22.17], [4.673, 1.525, 15.196], [3.502, 3.52, 18.476], [3.394, 1.534, 22.54], [2.181, 5.116, 18.979], [7.271, 1.529, 21.071], [4.697, 8.359, 18.724], [3.435, 6.777, 20.585], [2.46, 10.243, 16.948], [8.65, 8.53, 22.544], [0.038, 0.225, 17.806], [7.049, 6.704, 17.126], [3.391, 5.032, 22.545], [5.833, 5.027, 22.595], [3.429, 3.285, 20.585], [6.176, 4.596, 17.157], [4.688, 6.778, 22.17], [5.954, 8.467, 17.116], [2.023, 5.029, 21.069], [8.808, 3.343, 18.481], [8.564, 6.75, 18.445], [3.27, 6.797, 18.334], [6.154, 3.279, 20.781], [9.941, 6.778, 22.166], [5.255, 9.259, 15.217], [1.117, 4.311, 14.618], [7.976, 1.484, 18.899], [9.836, 8.215, 17.934], [8.68, 3.277, 20.587], [1.365, 1.558, 16.963], [1.024, 8.748, 16.887], [7.271, 5.029, 21.07], [3.637, 10.137, 18.529], [8.683, 10.277, 20.586], [0.584, 5.029, 22.592], [6.069, 4.874, 15.235], [8.73, 10.168, 18.389], [0.584, 1.527, 22.598], [5.84, 8.53, 22.596], [6.157, 10.277, 20.778], [4.684, 3.279, 22.168], [4.619, 5.322, 18.303], [1.575, 6.749, 16.872], [6.159, 6.78, 20.784], [4.691, 10.277, 22.169], [0.907, 10.279, 20.782], [3.434, 10.275, 20.587], [9.379, 4.976, 15.586], [8.684, 6.78, 20.584], [2.566, 1.561, 18.837], [2.026, 8.53, 21.07], [2.02, 1.529, 21.071], [2.231, 3.453, 16.912], [1.36, 1.174, 15.05], [0.91, 6.78, 20.776], [9.815, 6.852, 11.748], [9.934, 3.277, 22.171], [5.489, 6.667, 13.648], [7.276, 8.529, 21.072], [0.591, 8.527, 22.593], [2.14, 8.571, 18.852], [8.371, 7.832, 14.79], [1.146, 10.121, 14.405], [0.276, 9.607, 11.916], [7.795, 5.891, 14.064], [0.632, 2.234, 13.315], [2.15, 8.836, 14.801], [4.936, 5.201, 14.17], [1.349, 6.354, 9.976], [8.215, -0.056, 14.07], [5.763, 7.664, 12.54], [9.896, 5.216, 18.261], [7.773, 3.358, 16.814], [8.996, 3.437, 15.799], [5.234, -0.028, 17.393], [5.028, 0.219, 15.842], [5.15, 2.965, 17.667], [4.733, 3.785, 13.397]]}, "notes_on_the_results": {"known_limit": "Where our DFT code holds a lanthanide's 4f shell in the core, it uses pslibrary's PAW files with an added f projector. That projector was set by agreement with VASP, so a repeat in VASP isn't wholly independent. "}, "run_times": ["melt and quench of 2 cells with the learned potential PET-MAD, 64 runs (161 atoms): 2,638 to 6,477 s each on 4 vCPUs (AMD EPYC, Intel Xeon).", "r²SCAN relaxation in our DFT code, 128 runs (161 atoms): 132 to 972 s each on 16 vCPUs (AMD EPYC, Intel Xeon).", "HSE06 single point in our DFT code, 4 runs (161 atoms): 801 to 875 s each on 16 vCPUs (AMD EPYC, Intel Xeon)."]}